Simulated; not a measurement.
{"formula": "YPdAl2", "space_group": "Cmcm", "property": "Bader charges", "method": {"name": "r²SCAN, with Bader's analysis of the density", "program": "our DFT code", "known_error": "In our tests on over 100 crystals, our DFT code's and VASP's mean charges of an element differed by 0.01 e in the median, and by about 0.3 e at most, in perchlorates, where our DFT code's match a calculation with all the electrons."}, "notes": ["A Bader charge is not an oxidation state: in a salt it's usually smaller, and in an alloy it also counts how the atoms share the space.", "Our own script averages the atoms' charges, and gives any maximum of the density on a bond between two like atoms of a non-metal or metalloid to those atoms.", "Electrons between the atoms, as in an electride, count as an atom's unless the density has a maximum there."], "structure": {"cell": {"a": 4.269, "b": 10.306, "c": 6.917}, "sites": [["Y", "4c", 0, 0.0691, 0.25], ["Pd", "4c", 0, 0.7889, 0.25], ["Al", "8f", 0, 0.3536, 0.0539]], "relaxed_in": "r²SCAN", "starting_structure": "a calculated one from the Alexandria database"}, "values": {"mean_charges_e": {"Y": 1.63, "Pd": -3.15, "Al": 0.76}, "mean_basin_volumes_Å3": {"Y": 16.0, "Pd": 31.3, "Al": 14.4}}, "ground_state": {"method": "r²SCAN", "program": "our DFT code", "energy_above_hull_meV_per_atom": 0, "magnetic_order": "none"}, "run_times": {"this_property": ["Our DFT code, r²SCAN single point with Bader charges (8 atoms, 576 k-points): 29 s on 4 vCPUs (AMD EPYC)."]}}